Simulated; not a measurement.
{"formula": "Mn3SbTe3", "space_group": "P6_3/m", "property": "relaxed structure and formation energy", "method": {"name": "r²SCAN+rVV10", "program": "dft", "known_error": "On compounds with a large volume per atom in our tests, it missed measured formation enthalpies by 0.06 eV per atom and volumes by 1.7% on average. Its competing phases and elements may have used one too. Put on one zero, their energies agreed within 0.13 meV per atom in nine of ten, but about one magnetic run in fifty ended in another state."}, "notes": ["A learned potential took the relaxation's first steps, and DFT finished it. No distortion of lower symmetry was looked for, except any that an order of spins or orbitals brings, so the crystal may be unstable against one.", "The values with spin–orbit coupling rest on a further run, with no atom moved and the spins started along c. All the others leave it out.", "The hull is built from a list of measured and predicted phases of these elements, in the same method. Most of those were relaxed by a learned potential and then loosely by DFT, which in a few left the potential's cell as it was.", "In our tests the cohesive energies of 22 transition metals missed by 0.4 eV per atom on average, and a compound carries its elements' errors in proportion.", "The states at the Fermi level are averaged over about 0.1 eV.", "Our list of phases has no other structure of this formula, so none was compared.", "r²SCAN+rVV10 can give a metal moments that are too large, or that the real one lacks, and can choose the wrong order.", "r²SCAN's large moments on Mn made several metals' volumes over 5% too large in our tests."], "caution": "Some of these results are doubtful; see the notes after them.", "values": {"formation_energy_eV_per_atom": -0.359, "energy_above_hull_meV_per_atom": 127, "cohesive_energy_eV_per_atom": 3.32, "band_gap_eV": 0.0, "states_at_fermi_level_per_eV_per_atom": 0.34, "unenhanced_sommerfeld_coefficient_mJ_per_K2_per_mol_of_atoms": 0.79, "density_g_per_cm3": 5.91, "volume_Å3_per_atom": 26.88, "magnetic_order": "antiferromagnetic", "kind_of_order_is_decided_in_this_method": true, "net_moment_μB_per_formula_unit": 0.0, "formation_energy_with_spin_orbit_eV_per_atom": -0.356, "band_gap_with_spin_orbit_eV": 0.0, "dimensions_of_bonding": 3, "is_polar": false, "nearest_neighbours_Å": {"Mn–Te": 2.7, "Mn–Sb": 2.9}, "neighbours": {"Mn": "4 Te (1 at 2.70 and 3 at 2.77 Å), 2 Sb at 2.90 Å and 2 Mn at 3.35 Å", "Sb": "6 Mn at 2.90 Å [trigonal prism]", "Te": "4 Mn (1 at 2.70 and 3 at 2.77 Å)"}, "lowest_mixture_of_other_formulas": [{"formula": "MnTe", "space_group": "P4/nmm", "share_of_atoms": 0.857, "formation_energy_eV_per_atom": -0.568, "structure_is_from": "our own calculations"}, {"formula": "Sb", "share_of_atoms": 0.143}], "energy_above_that_mixture_meV_per_atom": 127}, "structure": {"cell": {"a": 10.388, "c": 4.027}, "sites": [["Mn", "6h", 0.4829, 0.1198, 0.25], ["Sb", "2c", "1/3", "2/3", 0.25], ["Te", "6h", 0.3512, 0.2946, 0.25]], "relaxed_in": "r²SCAN+rVV10", "before_relaxation": {"source": "a calculated one, made by putting other elements into a structure from the Materials Project or the Crystallography Open Database and relaxing it with the learned potential PET-OMat", "space_group": "P6_3/m", "cell": {"a": 10.15, "c": 3.984}, "sites": [["Mn", "6h", 0.4939, 0.1361, 0.25], ["Sb", "2c", "1/3", "2/3", 0.25], ["Te", "6h", 0.3427, 0.3032, 0.25]]}}, "notes_on_the_results": {"notes": ["Through its 4 Te, Mn shares edges with 2 Mn, and corners with 8 Mn (Mn–Te–Mn 83 to 127°). That count leaves out Sb.", "The formation energy is relative to antiferromagnetic δ-Mn (lower in r²SCAN+rVV10 than its usual form), rhombohedral Sb and trigonal Te.", "The MnTe in the mixture lies 12 meV per atom below its usual form, which is in space group P6_3/mmc (COD 1537607).", "Against the structure on which the magnetic orders were first compared, the lowest one's relaxation strains the crystal by up to 1.7% and shifts atoms by up to 0.12 Å."]}, "run_times": {"relaxation_and_ground_state": ["The learned potential PET-OMat, first guess at the structure, which DFT may not use (14 atoms): 7 s on 4 vCPUs (Intel Xeon).", "r²SCAN+rVV10 single point (14 atoms, 54 k-points, spin-polarised): 25 s on 4 vCPUs (AMD EPYC).", "r²SCAN+rVV10 single point, 14 runs (spin-polarised): from 17 s to 44 s (both of those: 28 atoms, 80 k-points, light settings) on 16 vCPUs, summing to 6.8 min.", "r²SCAN+rVV10 relaxation, 2 runs (14 atoms, spin-polarised, 7 steps): 31 s (160 k-points) and 44 s (144 k-points) on 16 vCPUs (AMD EPYC).", "r²SCAN+rVV10 single point with band energies (14 atoms, 300 k-points, bands at 109 k-points, spin-polarised): 80 s on 16 vCPUs (AMD EPYC).", "r²SCAN+rVV10 single point with density of states (14 atoms, 63 k-points, 504-point k-mesh for the density of states, spin-polarised): 41 s on 16 vCPUs (AMD EPYC).", "r²SCAN+rVV10+SOC single point with density of states (14 atoms, 63 k-points, 504-point k-mesh for the density of states): 9.2 min on 16 vCPUs (AMD EPYC).", "Together these used 5.2 vCPU-hours."]}}